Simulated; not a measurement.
{"formula": "Cu2MoO4", "space_group": "Fd-3m", "property": "quasiparticle band gap", "method": {"name": "G₀W₀ from r²SCAN with the DFT code's correction for the incomplete basis, without phonons or spin–orbit coupling, but for the values that name the coupling", "program": "The DFT code, with the basis correction from", "known_error": "In our tests on 40 compounds of Cu, G₀W₀ from r²SCAN with the basis correction and the self-energy's diagonal alone missed 26 measured band gaps by 0.3 eV on average (by 14% in the median) and by 0.8 at worst, and was too wide in 6 and too narrow in 20. It lay from 0.19 eV below to 0.78 eV above the 14 measured optical gaps, which excitons can lower, and differed from them by 7% in the median. Spin–orbit coupling was included in those tests."}, "notes": ["For the gap with spin–orbit coupling, each band edge is moved as the coupling moves it in r²SCAN.", "The remaining notes are on the crystal's structure and ground state.", "r²SCAN binds monovalent Cu in oxides too weakly against divalent Cu and the metal, by about 0.1 eV for each Cu atom in our test against measurement. So it makes Cu₂O unstable against CuO and Cu, though the real one is stable."], "caution": "Some of these results are doubtful; see the notes after them.", "values": {"band_gap_eV": 1.39, "gap_type": "direct, or nearly so", "valence_top_at": "Γ", "conduction_bottom_at": "Γ", "least_direct_gap_eV": 1.39, "numerical_error_eV": 0.25, "quasiparticle_weight_at_valence_top": 0.57, "quasiparticle_weight_at_conduction_bottom": 0.68, "gap_between_the_same_states_in_r²SCAN_eV": 1.03, "gap_between_the_same_states_with_bare_exchange_eV": 13.4, "band_gap_with_spin_orbit_eV": 1.36, "least_direct_gap_with_spin_orbit_eV": 1.36}, "structure": {"origin_choice": 2, "cell": {"a": 8.577}, "sites": [["Cu", "16c", 0, 0, 0], ["Mo", "8b", 0.375, 0.375, 0.375], ["O", "32e", 0.2531, 0.2531, 0.2531]], "relaxed_in": "r²SCAN", "starting_structure": "a calculated one from the Open Quantum Materials Database"}, "ground_state": {"method": "r²SCAN", "program": "dft", "energy_above_hull_meV_per_atom": 104, "band_gap_eV": 1.03, "magnetic_order": "none"}, "notes_on_the_results": {"notes": ["Other k-points, in another valley or along a flat band, lie so near an edge in energy that whether the gap is direct is too close to tell. Taken at face value, the valence band is 0.01 eV lower at L than at Γ.", "On 64 k-points, with the screening and the empty bands cut off at 100 eV, G₀W₀'s gap is an unconverged 1.35 eV between the final edge states. Extrapolating the mesh, from 27 and 64 points, changes that by 0.00 eV. The DFT code's own correction for the incomplete basis, taken from two further runs on that finer mesh, one without it and one with it and with the program's own choice of bands and screening cutoff, changes it by +0.05 eV. The numerical error is about ±0.25 eV, mostly from the basis. The basis's share of that error isn't measured for this crystal, but is taken as 40% of the correction, and at least 0.25 eV.", "With a quasiparticle's weight this low, the one-step correction is unreliable.", "The compact d levels of Cu converge very slowly with the basis in GW, so where they form a band edge, the gap rests on the DFT code's correction for that basis, and may be off by a few tenths of an eV.", "As is usual, this G₀W₀ takes only the self-energy's diagonal, and linearises the quasiparticle equation. The weights Z are from the runs without the basis correction.", "The DFT code gives the quasiparticle levels and their correction for the basis, and our own scripts extrapolate them in k-points and interpolate them onto a denser mesh of k-points."]}, "run_times": {"this_property": ["G₀W₀@r²SCAN quasiparticle energies with their ground state, 2 runs (14 atoms, 434 bands, 100 eV screening cutoff): 37 s (3×3×3 k-mesh) and 76 s (4×4×4 k-mesh) on 4 vCPUs (Intel Xeon).", "r²SCAN single point with band energies (14 atoms, 4×4×4 k-mesh, bands at 7 k-points): 7 s on 4 vCPUs (Intel Xeon).", "G₀W₀@r²SCAN quasiparticle energies without the basis correction, with their ground state (14 atoms, 4×4×4 k-mesh, 434 bands, 100 eV screening cutoff): 31 s on 4 vCPUs (Intel Xeon).", "G₀W₀@r²SCAN quasiparticle energies with the basis correction, with their ground state (14 atoms, 4×4×4 k-mesh, 314 bands, 100 eV screening cutoff): 46 s on 4 vCPUs (Intel Xeon).", "r²SCAN+SOC single point with band energies (14 atoms, 4×4×4 k-mesh, with a search for the band edges over many further k-points): 3 s on 16 vCPUs (AMD EPYC).", "Together these used 14 vCPU-minutes."]}}